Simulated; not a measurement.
{"formula": "Mg4Cu3", "space_group": "I4/mmm", "property": "plasma frequency and Fermi velocity", "method": {"name": "r²SCAN", "program": "The DFT code and BoltzTraP2 26.3.1", "known_error": "In our tests on 28 metals, its plasma frequencies missed the measured ones by 13% in the median and were mostly too high, most of all in the magnets Fe and FeSn, at 1.7 and 2.6 times the measured."}, "notes": ["BoltzTraP2 interpolated the bands from 1235 irreducible k-points. The sums over the Fermi surface are at 300 K, without spin–orbit coupling. The plasma frequency is Drude's, unscreened. All electrons are taken to have one mean free path λ, which isn't calculated. Correlations that make electrons heavier are left out."], "structure": {"cell": {"a": 3.112, "c": 23.974}, "sites": [["Mg", "4e", 0, 0, 0.1601], ["Mg", "4e", 0, 0, 0.4354], ["Cu", "2a", 0, 0, 0], ["Cu", "4e", 0, 0, 0.2745]], "relaxed_in": "r²SCAN", "starting_structure": "a calculated one from the Alexandria database"}, "values": {"plasma_frequency_eV": 7.3, "rms_fermi_velocity_1e5_m_per_s": 11.1, "resistivity_times_mean_free_path_1e-16_ohm_m2": 10.6, "lowest_plasma_frequency_eV": 7.13, "highest_plasma_frequency_eV": 7.39, "resistivity_times_mean_free_path_along_best_axis_1e-16_ohm_m2": 10.0, "resistivity_times_mean_free_path_along_worst_axis_1e-16_ohm_m2": 11.9}, "ground_state": {"method": "r²SCAN", "program": "dft", "energy_above_hull_meV_per_atom": 68, "magnetic_order": "none"}, "notes_on_the_results": {"notes": ["The plasma frequency is 7.39 eV in the ab plane and 7.13 along c, with a root mean square of 7.30. On their own k-mesh, these sums have 0.28 states per eV and atom at the Fermi level.", "The resistivity times λ is 10.0 × 10⁻¹⁶ Ω m² in the ab plane and 11.9 along c, with a harmonic mean of 10.6."]}, "run_times": {"this_property": ["r²SCAN single point with band energies, 2 runs (7 atoms, 400 k-points): 17 s (bands at 72 k-points) and 25 s (bands at 198 k-points) on 4 vCPUs (Intel Xeon).", "r²SCAN single point with band energies, 5 runs (7 atoms, 400 k-points): from 8 s (bands at 320 k-points) to 17 s (bands at 1,235 k-points) on 16 vCPUs (Intel Xeon), summing to 56 s.", "BoltzTraP2, band interpolation and Boltzmann transport, 4 runs (7 atoms): from 7 s (5 bands, 72 irreducible k-points) to 14 s (6 bands, 1,235 irreducible k-points) on 4 vCPUs (AMD EPYC), summing to 38 s.", "Together these used 20 vCPU-minutes."]}}